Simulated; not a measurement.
{"formula": "BiVO4", "space_group": "I4_1/a", "property": "each d shell's own U and V, and the gap and moments with them", "method": {"name": "linear response for U and V in r²SCAN, starting from the crystal as relaxed in r²SCAN", "program": "dft", "settings": {"element": "V"}, "run_in": "r²SCAN+U+V", "as_run": ["The DFT code calculated U and V by linear response in r²SCAN, without spin and with no atom moved, and repeated that until they were self-consistent."], "by_quantity": ["band gap: r²SCAN with its own U and V"], "in_general": "U, the repulsion within a d shell, and V, that with the ligands' p shells, come from their occupations' response to shifted levels, self-consistently in r²SCAN, on the ground state's structure and magnetic order. A U belongs to its functional and orbitals, here the 2+ ions'. Gaps missed measured ones by 0.4 eV on average in chlorides, bromides and chalcogenides, and 1 in oxides. MnF₂'s is over 3 eV too narrow. The DFT code calculates the states, their responses and each U and V. Our own scripts take means, gaps and orbitals' shares from its outputs, and the middle of any V that it gives only as a range.", "caveats": ["U and V are calculated, but the orbitals on which they act were chosen here partly for giving gaps nearer to some measured ones, perhaps including this crystal's."]}, "notes": ["The DFT code calculated U and V by linear response in r²SCAN, without spin and with no atom moved, and repeated that until they were self-consistent."], "structure": {"origin_choice": 2, "cell": {"a": 5.121, "c": 11.624}, "sites": [["Bi", "4a", 0, 0.25, 0.125], ["V", "4b", 0, 0.25, 0.625], ["O", "16f", 0.1391, -0.001, 0.2963]], "relaxed_in": "r²SCAN", "starting_structure": "a calculated one from the Materials Project"}, "values": {"mean_U_by_linear_response_in_r²SCAN_in_eV": 6.82, "mean_V_to_the_ligands_by_linear_response_in_r²SCAN_in_eV": 1.61, "band_gap_by_r²SCAN+U+V_in_eV": 3.42, "band_gap_by_r²SCAN+U_with_its_own_U_and_no_V_in_eV": 2.96, "largest_moment_of_an_atom_by_r²SCAN+U+V_in_μB": 0}, "notes_on_the_results": {"notes": ["U: V 6.82 eV. V: V–O 1.61 eV at 1.72 Å.", "Raising the d levels of one V atom drives electrons out of its shell at 0.440 per eV with the potential held, and at 0.122 once the other electrons have responded. U is roughly the difference of those two rates' reciprocals.", "Occupations of the natural d orbitals, out of 1: V, 2.99 electrons, 0.35, 0.33 × 2, 0.25, 0.24 of each spin.", "Band gap: U and V give 3.42 eV, the same U alone gives 2.96 eV, and plain r²SCAN gives 2.42 eV.", "Within 0.3 eV of the k-mesh's band edges, the valence band is 78% O p, 3% V d and 19% other orbitals, and the conduction band 64% V d, 6% O p and 30% other orbitals. Here d is counted on the 2+ ions' orbitals, and the other orbitals are all the rest, such as s bands and the other cations' empty shells."]}, "run_times": {"this_calculation": ["r²SCAN+U+V self-consistent Hubbard parameters by DFPT with ground states and bands (12 atoms, 16 k-points, 16-point q-mesh): 2.9 min on 16 vCPUs (AMD EPYC)."]}}